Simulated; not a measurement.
{"formula": "Sr2Mg3", "space_group": "Fdd2", "property": "plasma frequency and Fermi velocity", "method": {"name": "r²SCAN", "program": "The DFT code and BoltzTraP2 26.3.1", "known_error": "In our tests on 28 metals, its plasma frequencies missed the measured ones by 13% in the median and were mostly too high, most of all in the magnets Fe and FeSn, at 1.7 and 2.6 times the measured."}, "notes": ["BoltzTraP2 interpolated the bands from 1915 irreducible k-points. The sums over the Fermi surface are at 300 K, without spin–orbit coupling. The plasma frequency is Drude's, unscreened. All electrons are taken to have one mean free path λ, which isn't calculated. Correlations that make electrons heavier are left out."], "values": {"plasma_frequency_eV": 3.27, "rms_fermi_velocity_1e5_m_per_s": 4.35, "resistivity_times_mean_free_path_1e-16_ohm_m2": 21.9, "lowest_plasma_frequency_eV": 2.71, "highest_plasma_frequency_eV": 3.59, "resistivity_times_mean_free_path_along_best_axis_1e-16_ohm_m2": 18.8, "resistivity_times_mean_free_path_along_worst_axis_1e-16_ohm_m2": 29.7}, "structure": {"cell": {"a": 11.391, "b": 18.467, "c": 6.738}, "sites": [["Sr", "16b", 0.0804, 0.2013, 0], ["Mg", "8a", 0, 0, 0.2213], ["Mg", "16b", 0.0793, 0.1233, 0.4986]], "relaxed_in": "r²SCAN", "starting_structure": "a calculated one from the Alexandria database"}, "ground_state": {"method": "r²SCAN", "program": "dft", "energy_above_hull_meV_per_atom": 69, "magnetic_order": "none"}, "notes_on_the_results": {"notes": ["The plasma frequency is 3.59 eV along b, 3.44 along a and 2.71 along c, with a root mean square of 3.27. On their own k-mesh, these sums have 0.77 states per eV and atom at the Fermi level.", "The resistivity times λ is 18.8 × 10⁻¹⁶ Ω m² along b, 19.9 along a and 29.7 along c, with a harmonic mean of 21.9."]}, "run_times": {"this_property": ["r²SCAN single point with band energies, 9 runs (10 atoms, 135 k-points): from 12 s (bands at 48 k-points) to 83 s (bands at 1,915 k-points) on 16 vCPUs (AMD EPYC), summing to 5.0 min.", "BoltzTraP2, band interpolation and Boltzmann transport, 5 runs (10 atoms, 7 bands): from 3 s (48 irreducible k-points) to 24 s (1,915 irreducible k-points) on 4 vCPUs (AMD EPYC), summing to 39 s.", "Together these used 83 vCPU-minutes."]}}